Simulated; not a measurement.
{"formula": "CaNiPdAl5", "space_group": "Imm2", "property": "optical response and colour of a metal", "method": {"name": "r²SCAN", "program": "dft", "known_error": "In our tests on 21 metals, its reflectance near 633 nm missed the measured one by 4 percentage points in the median, but by 19 to 28 in copper, TiN and AuAl₂, and in an earlier test by 38 in VN."}, "notes": ["The spectrum is that of independent particles, without local fields or spin–orbit coupling. The free electrons' damping isn't calculated, but taken as 0.1 eV. The transitions between bands are smeared by 0.1 eV, and their lifetimes, which would smooth peaks and dips, are left out.", "A reflectance is a flat surface's at normal incidence, and the colour is that of its mirror reflection in daylight. They and ε are means over polarisations. The film is free-standing and has that mean ε, and the sunlight is AM1.5G. The sphere is far smaller than the wavelength, and a value for a range is a mean over photon energy. The dip is the lowest clear local minimum from 390 to 750 nm, and its place is only rough.", "The lowest plasmon is taken as the first energy at which ε₁ rises through zero with an ε₂ under 2, or under 5 if that zero is sharp. The strongest peak of energy loss can lie far higher. Over 8 eV ε₁ often grazes zero, so the plasmon can be many eV wide, and another zero could have counted. Its energy hasn't been tested against measurement."], "structure": {"cell": {"a": 3.97, "b": 7.242, "c": 9.694}, "sites": [["Ca", "2a", 0, 0, 0], ["Ni", "2b", 0, 0.5, 0.2444], ["Pd", "2b", 0, 0.5, 0.7621], ["Al", "2b", 0, 0.5, 0.0098], ["Al", "4d", 0, 0.1819, 0.6625], ["Al", "4d", 0, 0.1976, 0.3498]], "relaxed_in": "r²SCAN", "starting_structure": "a calculated one from the Open Quantum Materials Database"}, "values": {"unscreened_plasma_energy_of_free_electrons_eV": 4.93, "least_unscreened_plasma_energy_over_polarisations_eV": 4.63, "polarisation_of_plasmon_and_onset": "along a", "lowest_plasmon_eV": 14.84, "interband_onset_eV": null, "reflectance_percent": {"450 nm": 57, "550 nm": 53, "633 nm": 54, "650 nm": 55}, "permittivity_at_633_nm": {"ε1": -1.7, "ε2": 19}, "dip_in_reflectance": {"wavelength_nm": 570, "reflectance_percent": 52}, "interband_ε2": {"0.5 eV": 60, "0.75 eV": 41, "1 eV": 39, "1.25 eV": 29, "1.5 eV": 18, "2 eV": 18, "3 eV": 16, "5 eV": 5.6}, "plasmonic_quality_−ε1/ε2_at_633_nm": 0.09, "colour_CIELAB": {"L*": 78, "a*": 1, "b*": -3, "C*": 3}, "sunlight_absorbed_by_an_opaque_piece_percent": 38, "daylight_through_a_10_nm_film_percent": 23, "width_of_hyperbolic_range_eV": 0.0, "absorption_of_a_small_sphere_in_water_um2_per_um3": {"400 to 700 nm": 15, "700 to 1350 nm": 5.6}, "mean_interband_ε2_from_800_to_2500_nm": 36}, "ground_state": {"method": "r²SCAN", "program": "dft", "energy_above_hull_meV_per_atom": 47, "magnetic_order": "none"}, "notes_on_the_results": {"notes": ["The free electrons' plasma energy is 4.93 eV (5.4 along a, 4.7 along b and 4.6 along c). The plasmon is given for light polarised along a, where the crystal conducts best. That polarisation's ε₁ first rises through zero at 2.11 eV, but with an ε₂ of 15 that is too damped to count as a plasmon. The lowest zero that is sharp, or has little loss, is the plasmon at 14.84 eV.", "For light polarised along a, the ε₂ of the transitions between bands is already over 1 at 0.3 eV, the lowest energy that is looked at, so no onset is given. A clear window, in which it stays under 1 just above the plasmon, is looked for only where the plasmon lies under 5 eV.", "At 633 nm, depending on the polarisation, it reflects 53% along a, 54% along b and 56% along c, a contrast of 3 points.", "The absorption of a small sphere of it in water has no strong, clear peak between 0.5 and 5 eV, but rises to 92 μm² per μm³ by 5 eV. The sphere's plasmon needs ε₁ near −3.5 and a small ε₂.", "From 2.11 eV to 2.44 eV, ε₁ is negative for one polarisation and positive for another, and that is the widest of several such stretches. But to count as hyperbolic it has to be larger in size than ε₂ in both, and no such range is 0.05 eV wide. Within that stretch it comes nearest at 2.33 eV, where ε is 3.5 + 20i along a, −1.1 + 18i along b and −3.7 + 21i along c."]}, "run_times": {"this_property": ["r²SCAN single point with independent-particle optics (8 atoms, 540 k-points, 270-point k-mesh for the optics, 89 bands, k·p interpolation between the k-points): 82 s on 4 vCPUs (AMD EPYC)."]}}